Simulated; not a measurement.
{"series": "The Si adatom on OsSi (CsCl type)", "what_changes": "the face", "about": "These values are gathered from the members' own records, and the series may have further members that aren't given here. A pair of members is compared in the methods that have both. The methods disagree on it if two put it in opposite orders, each by more than any stated margin, and it's otherwise too close to tell if one is within that margin. Signs are counted likewise. A percentage is null where the mean size is within the margin. Agreement between methods doesn't show that they're right.", "quantities": [{"quantity": "its migration barrier in the easiest direction, in eV", "methods_and_checks": ["Plane-wave DFT, on the structures of each member's meta-GGA, which began from a learned potential's search. PBEsol and RPBE are single points. A migration barrier is the highest saddle of the lowest route found on which the defect advances without end, over the lowest form that has the same atoms, which needn't lie on that route. The faces are bare and relaxed, and are ideal cuts unless a note says otherwise. A plane's energy here is the mean of an ideal cut's two sides, so a single face of another plane can be lower. This method missed its lab check. The main method differed from 11 measured barriers of a metal's own adatom, on faces of Al, Cu, Ir, Rh and W, by 22% on average (9 too high), and gave no value for 1 more. Our limit for passing is 20%. Vacancies, formation energies and compounds' faces are unchecked."], "members": [{"member": "(110)", "note": "Its cell has 80 sites. In r²SCAN the Os vacancy on (110) forms for under 0.15 eV, so in equilibrium this face wouldn't stay as it was cut. In r²SCAN the Si adatom on (110) forms for under 0.15 eV, so in equilibrium this face wouldn't stay as it was cut.", "r²SCAN": 0.34, "PBEsol": 0.4, "RPBE": 0.27}, {"member": "(111)", "note": "Its cell has 99 sites. In r²SCAN the Si adatom on (111) forms for under 0.15 eV, so in equilibrium this face wouldn't stay as it was cut.", "r²SCAN": 0.62, "PBEsol": 0.77, "RPBE": 0.59}], "agreement": {"margin": 0.05, "all methods": {"on_each_member's_sign": {"agree": 2, "disagree": 0}, "on_each_pair's_order": {"agree": 1, "disagree": 0}}, "PBEsol against r²SCAN": {"on_each_member's_sign": {"agree": 2, "disagree": 0}, "on_each_pair's_order": {"agree": 1, "disagree": 0}, "mean_difference": 0.105, "mean_absolute_difference_as_percent_of_the_mean_size": 21.9, "mean_absolute_difference_in_changes_between_members_as_percent_of_their_mean_size": 32.1}, "RPBE against r²SCAN": {"on_each_member's_sign": {"agree": 2, "disagree": 0}, "on_each_pair's_order": {"agree": 1, "disagree": 0}, "mean_difference": -0.05, "mean_absolute_difference_as_percent_of_the_mean_size": 10.4, "mean_absolute_difference_in_changes_between_members_as_percent_of_their_mean_size": 14.3}}}, {"quantity": "its activation energy in the easiest direction, with its effective formation from the bulk at the exact composition, in eV", "methods_and_checks": ["Plane-wave DFT, on the structures of each member's meta-GGA, which began from a learned potential's search. PBEsol and RPBE are single points. A migration barrier is the highest saddle of the lowest route found on which the defect advances without end, over the lowest form that has the same atoms, which needn't lie on that route. The faces are bare and relaxed, and are ideal cuts unless a note says otherwise. A plane's energy here is the mean of an ideal cut's two sides, so a single face of another plane can be lower. This method missed its lab check. The main method differed from 11 measured barriers of a metal's own adatom, on faces of Al, Cu, Ir, Rh and W, by 22% on average (9 too high), and gave no value for 1 more. Our limit for passing is 20%. Vacancies, formation energies and compounds' faces are unchecked."], "members": [{"member": "(110)", "note": "Its cell has 80 sites. In r²SCAN the Os vacancy on (110) forms for under 0.15 eV, so in equilibrium this face wouldn't stay as it was cut. In r²SCAN the Si adatom on (110) forms for under 0.15 eV, so in equilibrium this face wouldn't stay as it was cut. Among the single defects, which set the chemical potentials: The search found other magnetic states, lower by up to 0.09 eV in r²SCAN. Their energies are used, but their structures weren't relaxed again. r²SCAN tends to overstate metals' magnetism.", "PBEsol": 0.7}, {"member": "(111)", "note": "Its cell has 99 sites. In r²SCAN the Si adatom on (111) forms for under 0.15 eV, so in equilibrium this face wouldn't stay as it was cut. Among the single defects, which set the chemical potentials: The search found other magnetic states, lower by up to 0.09 eV in r²SCAN. Their energies are used, but their structures weren't relaxed again. r²SCAN tends to overstate metals' magnetism.", "PBEsol": 0.94}]}]}